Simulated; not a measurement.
{"material": "amorphous SiO₂/largely crystalline HfO₂ with an oxide layer of 75% Ba and 25% W", "family": "dipole layers between amorphous silica and largely crystalline hafnia", "design": {"dopant": "W", "codopant": "Ba", "share": 75}, "added_cations_1e14_per_cm2": {"Ba": 5.44, "W": 1.81}, "method": "Learned potentials made this structure. NEP89 quenched the two films, and PET-MAD relaxed them, and then, with every mass set to 25 u, melted the middle of the stack at 5000 K, held it at 3200 K for 4.5 ps, cooled it to 1400 K in 9 ps and then to 100 K, and relaxed it. r²SCAN at 500 eV (PAW, Γ point, dipole correction) then relaxed it for up to 12 steps, towards 0.12 eV/Å. Atoms tagged 0 stayed where the potentials put them, and those tagged 2 moved as one body. The undoped stacks' and crystalline oxides' values were calculated beforehand in the DFT code, with the same PAW files. A threshold shift is the vacuum step of a blank, which is the same stack with a layer of HfO₂, less this stack's.", "check_against_measurements": "This method missed its check: for six elements, differences between mean shifts were 0.32 V off, where 0.25 was allowed and predicting no change gives 0.44. That supports a large change's direction, and not its size. The other quantities are unchecked. No measured shift was compared for Ba. No measured shift was compared for W.", "limits": "There is no silicon channel, gate metal or fixed charge, and the layer was put at the interface by hand. The potentials have no explicit long-range electrostatics. PET-MAD's energies favour large dipoles more than r²SCAN's do, so it probably exaggerates differences between layers. The slab's free faces can set its gap. The melt's height is fixed by an assumed volume for each oxide, which the added thickness mostly repeats.", "note": "This is one small glass. Its step scatters from glass to glass by 0.6 to 1.2 V, depending on the layer, so only the mean of many is a prediction. A state's shares are as the DFT code divides it among the atoms, and another division would give other shares.", "zero_of_the_shifts": "The blank only adds HfO₂ to HfO₂, which should shift nothing, yet its vacuum step lies 0.26 ± 0.05 V from that of the stack with no layer, for an unknown cause. So the zero of these shifts is unsure by about that much, and those from the blank were mostly more negative than the measured ones.", "threshold_shift_of_all_cells_V": {"mean": -1.109, "standard_error": 0.077, "cells": 126, "mean_from_the_stack_with_no_layer": -0.844}, "r2SCAN": {"vacuum_step_hafnia_less_silica_eV": -0.609, "slab_gap_eV": 3.281, "highest_filled_state_shares": {"O": 0.94, "Si": 0.0, "Hf": 0.04, "W": 0.01, "Ba": 0.01}, "lowest_empty_state_shares": {"O": 0.39, "Si": 0.0, "Hf": 0.06, "W": 0.54, "Ba": 0.0}, "threshold_shift_V": -1.018, "largest_force_left_eV_per_angstrom": 0.088, "dopants": {"Ba": {"effective_coordination_number": 5.03, "oxygen_bond_angstrom": 2.701, "share_of_its_oxygens_on_Si": 0.58, "share_of_its_oxygens_on_Hf": 0.5}, "W": {"effective_coordination_number": 5.18, "oxygen_bond_angstrom": 1.894, "share_of_its_oxygens_on_Si": 0.17, "share_of_its_oxygens_on_Hf": 0.92}}, "Si_O_Si_bridges": 42, "oxygens_on_one_Si": 12, "O_O_bonds": 0}, "structure_from_the_learned_potentials": {"cell_angstrom": [10.5, 10.5, 30.0], "elements": "O O O Si O Si Si Si O O O O O O Si O Si Si O O O O O O Si O Si O O Si Si Si O Si O O O Si Si O O O O O O O O Si O O O Si O Si O O O O O O Si O Si O Si O Si O Si O Si O O O O O O O Hf O O O O O O Hf Hf Hf O Hf O Hf O O Hf O O O O O O O O O O Hf O O Hf O O O O Hf O Hf Hf O O O O Hf O Hf O O Hf O O O Hf Hf O O Hf Hf Hf Hf O Hf Hf O O Hf W O W O Ba Ba Ba O O O O O Ba O O O O Ba O Ba", "tags": "10100011111111100111100011000101010111110011101110101110000000100111000011211211212212221111122212121121122211221111222221211221111121222221222111111111111111111111", "positions_angstrom": [[6.815, 7.134, 11.172], [4.009, 0.845, 5.822], [1.455, 2.422, 12.547], [4.506, 9.771, 5.937], [3.148, 3.468, 6.289], [2.521, 4.906, 6.886], [3.112, 5.014, 9.859], [9.049, 2.972, 9.328], [7.621, 0.853, 11.19], [9.506, 6.585, 11.388], [9.407, 2.955, 12.914], [10.082, 0.536, 12.081], [4.307, 8.312, 11.031], [8.104, 0.792, 13.725], [6.868, 2.299, 11.188], [4.399, 2.02, 8.182], [7.486, 9.611, 6.128], [4.052, 2.035, 9.769], [1.832, 1.867, 16.532], [3.552, 0.57, 10.303], [4.944, 10.455, 12.47], [7.993, 0.663, 5.987], [10.472, 0.589, 6.371], [8.596, 8.468, 5.714], [4.635, 9.966, 11.005], [4.431, 5.736, 10.576], [9.773, 7.464, 6.27], [3.448, 8.718, 5.226], [9.188, 4.302, 8.399], [3.461, 2.056, 16.647], [3.411, 1.947, 6.884], [7.617, 7.878, 16.202], [0.634, 7.739, 5.38], [0.034, 2.167, 11.948], [2.069, 1.305, 7.543], [1.115, 7.0, 12.795], [1.719, 5.623, 10.522], [8.511, 0.08, 12.299], [8.341, 7.752, 11.189], [7.702, 3.24, 10.188], [2.666, 6.396, 6.178], [0.243, 10.16, 8.767], [8.783, 8.595, 9.869], [3.15, 3.384, 10.158], [8.411, 8.954, 12.355], [9.349, 5.873, 6.197], [5.817, 9.898, 9.838], [0.732, 6.78, 11.268], [0.82, 8.052, 10.24], [8.902, 1.745, 8.265], [5.353, 2.347, 10.695], [9.834, 4.478, 6.911], [8.213, 6.58, 15.488], [8.07, 2.453, 13.751], [10.235, 2.659, 10.404], [1.863, 9.152, 7.066], [10.144, 7.732, 7.847], [6.03, 9.548, 5.355], [9.42, 3.087, 6.105], [0.948, 4.583, 7.059], [9.185, 1.55, 6.665], [3.348, 5.159, 8.243], [5.301, 7.138, 10.452], [7.209, 9.273, 7.691], [2.166, 7.961, 5.951], [6.815, 2.861, 12.736], [10.256, 8.659, 9.165], [5.989, 7.703, 16.588], [1.078, 0.036, 7.427], [4.611, 9.432, 7.534], [5.838, 8.989, 8.489], [5.655, 7.423, 8.877], [8.159, 7.94, 20.394], [1.418, 4.652, 16.106], [1.696, 4.324, 24.722], [8.313, 3.98, 20.548], [3.131, 0.358, 20.744], [4.135, 0.815, 24.772], [1.334, 9.729, 20.529], [0.408, 0.899, 21.189], [1.731, 2.578, 22.765], [9.834, 2.87, 18.324], [1.695, 0.824, 24.718], [6.948, 7.819, 24.723], [8.387, 1.32, 20.51], [5.573, 4.318, 23.249], [0.324, 4.321, 23.247], [8.241, 6.067, 24.347], [0.352, 4.334, 21.182], [9.972, 2.686, 20.34], [4.582, 2.381, 19.956], [2.343, 8.985, 17.513], [5.846, 4.486, 21.156], [4.138, 4.317, 24.773], [5.572, 0.816, 23.25], [9.386, 0.82, 24.774], [2.305, 7.139, 16.496], [1.733, 9.569, 22.764], [6.805, 2.406, 18.487], [9.388, 4.319, 24.772], [10.315, 8.553, 17.165], [6.552, 9.794, 19.102], [9.704, 2.572, 22.957], [5.687, 7.446, 20.945], [2.996, 7.159, 20.632], [8.239, 9.567, 24.348], [9.709, 9.572, 22.959], [4.456, 2.567, 22.959], [4.441, 5.887, 20.357], [6.569, 5.932, 19.066], [6.983, 6.07, 22.763], [9.707, 6.07, 22.953], [0.397, 7.894, 21.214], [5.963, 7.863, 18.594], [1.175, 7.835, 19.005], [1.327, 6.098, 20.436], [8.238, 2.569, 24.349], [4.458, 9.566, 22.956], [6.984, 9.564, 22.766], [6.947, 4.321, 24.719], [1.697, 7.818, 24.716], [6.677, 2.644, 20.399], [1.734, 6.066, 22.76], [7.718, 9.924, 20.776], [3.048, 4.544, 20.911], [4.458, 6.067, 22.956], [0.322, 0.823, 23.249], [4.1, 5.25, 15.553], [1.616, 10.358, 18.674], [4.216, 6.087, 18.263], [4.65, 0.345, 19.413], [2.881, 2.559, 20.933], [9.389, 7.817, 24.769], [5.984, 0.678, 21.111], [0.325, 7.818, 23.244], [5.576, 7.816, 23.249], [2.989, 6.066, 24.345], [2.988, 2.569, 24.348], [4.138, 7.816, 24.773], [7.688, 5.933, 20.685], [2.989, 9.566, 24.347], [6.981, 2.568, 22.766], [6.945, 0.818, 24.719], [1.179, 3.342, 17.737], [9.755, 7.998, 18.839], [1.726, 5.186, 18.563], [2.972, 5.534, 16.897], [8.053, 7.891, 17.848], [8.53, 0.782, 17.346], [6.353, 4.364, 16.827], [5.185, 10.055, 14.963], [4.193, 0.924, 17.563], [8.037, 3.061, 15.197], [1.511, 2.58, 19.574], [3.459, 3.516, 17.452], [2.643, 9.651, 15.7], [10.047, 5.294, 14.437], [9.634, 9.707, 19.599], [4.156, 8.917, 18.532], [9.659, 6.219, 19.456], [4.302, 2.108, 15.272], [0.844, 9.268, 14.179], [7.779, 9.356, 15.629], [3.686, 3.28, 13.205]]}, "structure_after_r2SCAN": {"cell_angstrom": [10.5, 10.5, 30.0], "elements": "O O O Si O Si Si Si O O O O O O Si O Si Si O O O O O O Si O Si O O Si Si Si O Si O O O Si Si O O O O O O O O Si O O O Si O Si O O O O O O Si O Si O Si O Si O Si O Si O O O O O O O Hf O O O O O O Hf Hf Hf O Hf O Hf O O Hf O O O O O O O O O O Hf O O Hf O O O O Hf O Hf Hf O O O O Hf O Hf O O Hf O O O Hf Hf O O Hf Hf Hf Hf O Hf Hf O O Hf W O W O Ba Ba Ba O O O O O Ba O O O O Ba O Ba", "tags": "10100011111111100111100011000101010111110011101110101110000000100111000011211211212212221111122212121121122211221111222221211221111121222221222111111111111111111111", "positions_angstrom": [[6.826, 7.054, 11.136], [4.009, 0.845, 5.822], [1.549, 2.281, 12.435], [4.506, 9.771, 5.937], [3.148, 3.468, 6.289], [2.521, 4.906, 6.886], [3.138, 4.976, 9.856], [9.119, 2.956, 9.322], [7.711, 0.719, 11.119], [9.525, 6.461, 11.197], [9.502, 2.706, 12.686], [10.21, 0.339, 11.84], [4.364, 8.313, 11.054], [8.293, 0.539, 13.623], [6.983, 2.174, 11.186], [4.399, 2.02, 8.182], [7.486, 9.611, 6.128], [4.122, 2.025, 9.778], [2.656, 1.29, 16.223], [3.587, 0.574, 10.319], [5.029, 10.485, 12.436], [7.993, 0.663, 5.987], [10.472, 0.589, 6.371], [8.596, 8.468, 5.714], [4.672, 9.963, 10.993], [4.424, 5.74, 10.561], [9.773, 7.464, 6.27], [3.448, 8.718, 5.226], [9.188, 4.302, 8.399], [4.272, 1.505, 16.462], [3.411, 1.947, 6.884], [8.349, 7.384, 15.891], [0.634, 7.739, 5.38], [0.172, 1.961, 11.765], [2.069, 1.305, 7.543], [1.123, 6.78, 12.69], [1.698, 5.542, 10.401], [8.66, -0.097, 12.156], [8.368, 7.628, 11.102], [7.824, 3.181, 10.256], [2.666, 6.396, 6.178], [0.243, 10.16, 8.767], [8.778, 8.56, 9.827], [3.24, 3.362, 10.17], [8.468, 8.792, 12.28], [9.349, 5.873, 6.197], [5.829, 9.905, 9.816], [0.724, 6.676, 11.16], [0.838, 8.012, 10.21], [8.902, 1.745, 8.265], [5.472, 2.276, 10.657], [9.834, 4.478, 6.911], [8.928, 6.089, 15.175], [8.283, 2.19, 13.658], [10.394, 2.58, 10.259], [1.863, 9.152, 7.066], [10.144, 7.732, 7.847], [6.03, 9.548, 5.355], [9.42, 3.087, 6.105], [0.948, 4.583, 7.059], [9.185, 1.55, 6.665], [3.348, 5.159, 8.243], [5.311, 7.11, 10.446], [7.209, 9.273, 7.691], [2.166, 7.961, 5.951], [6.954, 2.646, 12.765], [10.266, 8.653, 9.166], [6.722, 7.244, 16.261], [1.078, 0.036, 7.427], [4.611, 9.432, 7.534], [5.838, 8.989, 8.489], [5.655, 7.423, 8.877], [8.81, 7.391, 20.082], [2.12, 3.987, 15.789], [2.355, 3.749, 24.418], [8.975, 3.412, 20.258], [3.767, -0.187, 20.58], [4.794, 0.24, 24.468], [1.998, 9.156, 20.281], [1.035, 0.321, 20.892], [2.39, 2.002, 22.461], [10.519, 2.243, 18.002], [2.354, 0.248, 24.414], [7.606, 7.243, 24.419], [9.01, 0.766, 20.129], [6.231, 3.743, 22.945], [0.983, 3.745, 22.943], [8.9, 5.492, 24.043], [1.016, 3.742, 20.874], [10.622, 2.101, 20.021], [5.225, 1.762, 19.669], [2.938, 8.368, 17.2], [6.498, 3.932, 20.84], [4.796, 3.742, 24.469], [6.231, 0.241, 22.946], [10.044, 0.244, 24.47], [2.927, 6.522, 16.205], [2.392, 8.993, 22.46], [7.432, 2.045, 18.188], [10.047, 3.744, 24.468], [11.06, 8.079, 16.902], [7.214, 9.256, 18.809], [10.363, 1.996, 22.653], [6.319, 6.926, 20.656], [3.623, 6.601, 20.3], [8.898, 8.991, 24.044], [10.368, 8.997, 22.655], [5.115, 1.991, 22.655], [5.098, 5.36, 20.055], [7.232, 5.43, 18.791], [7.641, 5.494, 22.459], [10.366, 5.494, 22.649], [1.035, 7.312, 20.902], [6.652, 7.348, 18.29], [1.801, 7.199, 18.699], [1.981, 5.49, 20.126], [8.897, 1.993, 24.045], [5.116, 8.99, 22.652], [7.642, 8.988, 22.462], [7.606, 3.746, 24.415], [2.356, 7.242, 24.412], [7.3, 2.095, 20.094], [2.392, 5.49, 22.456], [8.385, 9.367, 20.478], [3.706, 3.997, 20.588], [5.116, 5.491, 22.652], [0.98, 0.247, 22.945], [4.709, 4.671, 15.234], [2.438, 9.764, 18.467], [4.858, 5.514, 17.956], [5.23, -0.302, 19.205], [3.545, 2.01, 20.654], [10.048, 7.242, 24.465], [6.635, 0.092, 20.816], [0.983, 7.243, 22.94], [6.234, 7.241, 22.945], [3.647, 5.491, 24.041], [3.646, 1.993, 24.044], [4.796, 7.241, 24.469], [8.37, 5.357, 20.395], [3.648, 8.99, 24.043], [7.64, 1.992, 22.462], [7.603, 0.242, 24.415], [1.878, 2.693, 17.437], [10.425, 7.445, 18.578], [2.341, 4.57, 18.246], [3.608, 4.936, 16.606], [8.77, 7.358, 17.539], [8.904, 0.415, 17.054], [6.957, 4.023, 16.566], [5.644, 9.46, 14.718], [4.955, 0.332, 17.341], [8.553, 2.708, 15.109], [2.184, 1.976, 19.284], [4.171, 2.961, 17.241], [3.144, 9.075, 15.427], [10.703, 4.69, 14.177], [10.314, 9.147, 19.32], [4.828, 8.32, 18.207], [10.276, 5.652, 19.172], [5.169, 1.558, 15.132], [0.83, 8.775, 14.34], [8.64, 8.838, 15.306], [3.969, 2.59, 13.25]]}, "run_times": ["melt and quench of 2 cells with the learned potential PET-MAD, 64 runs (164 atoms): 1,806 to 5,911 s each on 4 vCPUs (AMD EPYC, Intel Xeon).", "r²SCAN relaxation, 127 runs (164 atoms): 127 to 850 s each on 16 vCPUs (AMD EPYC, Intel Xeon).", "HSE06 single point, 4 runs (164 atoms): 457 to 719 s each on 16 vCPUs (AMD EPYC)."]}